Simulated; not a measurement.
{"material": "LaIr2Si2", "space_group": "P4/nmm (129)", "method": "Plane-wave PAW DFT in our DFT code, on a perfect, fully ordered crystal, which may really be disordered, or stable only at another pressure or temperature. The main method, r²SCAN, relaxed it at 0 K within its space group, and searched its primitive cell for a lower electronic or magnetic state. Its Fermi surface is in r²SCAN, PBEsol, LAK (the meta-GGA of Lebeda, Aschebrock and Kümmel), HSE06 and r²SCAN with spin–orbit coupling, all from that structure and any moments, with no further search. Spin–orbit coupling is left out unless it's named. The interpolated bands were cut into sheets at a row of energies, for a thermal mean at 295 K, and Chambers's formula was summed over the electrons' semiclassical orbits on them, without magnetic breakdown. Except in any section on phonons, the scattering isn't calculated. Every state is assumed to have either the same mean free path λ or the same relaxation time, whose size then cancels from the weak-field Hall coefficient.", "definitions": "The Hall tensor R is that of E = (R B) × J, and is negative for electrons. Its mean is a third of its trace. The Hall density is 1/|eR|, from that mean, and counts the carriers only for a single round pocket. ρλ is the resistivity times an equal path, and its mean is that of the mean conductivity. The Hall mobility is the size of the mean R over the mean resistivity, so in an anisotropic metal it mixes directions. It's left out where the anisotropy is extreme, or puts it above the mobility for every choice of axes. The ballistic conductance is per area of the named plane. x lies along a, y in the plane of a and b, and z at right angles to both.", "tests": "Our tests, as shares of a Hall tensor's largest component (or of 0.5e-10 m³/C, if that is more), for assumed scattering: in the main method, finer meshes and sheets moved about 4,000 metals' tensors at 0 K by a median 0.3%, about one in 100 by over 10%, and the worst by 56%. Our own sum over the triangles stands in for the orbits where the usual sheets failed, where ρλ differs over tenfold between directions, or where the tensors at 0 and 295 K lie very far apart. In PBEsol, VASP with BoltzTraP2 repeated 131 cells of up to 8 atoms within a median 2.5% for equal paths and 5% for equal times, though a tenth were over about 20% off, and the worst 73%. The finer settings moved the mean transverse magnetoresistance at 100 T nm by a median 0.3% of itself and up to 20%, where it's over 0.001%. HSE06's k-mesh is twice as coarse as the others', and neither it nor the phonons' meshes were tested.", "lab_check": "Our Hall coefficients missed their lab check, which was fixed beforehand for equal paths. In 15 nonmagnetic compounds at room temperature, two of them silicides and none an aluminide, the main method's differed from the measured ones by a median 59%, with one sign wrong, and 5 of 14 elements' signs were wrong too. For equal times the compounds' differed by 57%, with no sign wrong. With the phonons' own scattering they differed by 39%, with no sign wrong, in the 14 that gave a value. Most of the measurements are of films or were read off figures, and three doubtful ones were left out. Other studies of three of our worst misses, which we looked for only afterwards, differ from those used by up to tenfold and lie nearer to ours, so these figures may overstate our errors up to twofold.", "series": ["Crystals in P4/nmm with 2+2 Ir, 2 La and 2+2 X in the primitive cell: Hall coefficients"], "doubts": ["Some of these results are doubtful; see the notes after them."], "with_the_phonons'_scattering": "Its phonons weren't calculated, so its stability is unchecked too.", "Hall_coefficient_at_295_K_for_assumed_scattering_1e-10_m3_C": {"r²SCAN": {"equal_mean_free_paths": {"field along a": 3.51, "field along c": 0.626, "mean": 2.55}, "equal_relaxation_times": {"field along a": 6.11, "field along c": 0.024, "mean": 4.08}}, "PBEsol": {"equal_mean_free_paths": {"field along a": 3.36, "field along c": 0.704, "mean": 2.48}, "equal_relaxation_times": {"field along a": 5.55, "field along c": 0.139, "mean": 3.75}}, "LAK": {"equal_mean_free_paths": {"field along a": 3.62, "field along c": 0.582, "mean": 2.61}, "equal_relaxation_times": {"field along a": 6.53, "field along c": -0.073, "mean": 4.33}}, "HSE06": {"equal_mean_free_paths": {"field along a": 3.56, "field along c": 0.648, "mean": 2.59}, "equal_relaxation_times": {"field along a": 6.38, "field along c": -0.093, "mean": 4.22}}, "r²SCAN with spin–orbit coupling": {"equal_mean_free_paths": {"field along a": 2.06, "field along c": 0.483, "mean": 1.53}, "equal_relaxation_times": {"field along a": 4.95, "field along c": -0.625, "mean": 3.09}}}, "its_mean_for_equal_paths": {"sign": "All 5 methods with a value have it positive, though they share that assumption.", "range_across_methods_1e-10_m3_C": 1.08, "as_percent_of_their_mean_size": 46.0}, "from_that_mean": {"r²SCAN": {"sign": "as of holes", "Hall_density_1e22_per_cm3": 2.45, "Hall_density_per_atom": 0.432, "Hall_mobility_for_each_nm_of_path_cm2_V_s": 1.7}, "PBEsol": {"sign": "as of holes", "Hall_density_1e22_per_cm3": 2.52, "Hall_density_per_atom": 0.444, "Hall_mobility_for_each_nm_of_path_cm2_V_s": 1.68}, "LAK": {"sign": "as of holes", "Hall_density_1e22_per_cm3": 2.39, "Hall_density_per_atom": 0.422, "Hall_mobility_for_each_nm_of_path_cm2_V_s": 1.73}, "HSE06": {"sign": "as of holes", "Hall_density_1e22_per_cm3": 2.41, "Hall_density_per_atom": 0.425, "Hall_mobility_for_each_nm_of_path_cm2_V_s": 1.7}, "r²SCAN with spin–orbit coupling": {"sign": "as of holes", "Hall_density_1e22_per_cm3": 4.07, "Hall_density_per_atom": 0.717, "Hall_mobility_for_each_nm_of_path_cm2_V_s": 0.933}}, "by_band_in_r²SCAN_for_equal_paths": {"about": "The bands near the Fermi level, upwards in energy, but for those with next to no part. Two that a screw axis sticks together on a face of the zone count as one.", "bands": [{"percent_of_the_conductivity": 20.1, "part_of_the_mean_Hall_coefficient_1e-10_m3_C": 2.73}, {"percent_of_the_conductivity": 53.5, "part_of_the_mean_Hall_coefficient_1e-10_m3_C": 0.378}, {"percent_of_the_conductivity": 26.4, "part_of_the_mean_Hall_coefficient_1e-10_m3_C": -0.564}]}, "magnetoresistance": {"about": "The rise of the resistivity in a field, in % and to no finer than 0.001, for equal paths. It depends only on the field times the path. A mean is over fields and currents along x, y and z. These values have no lab check.", "transverse_mean": {"r²SCAN": {"100 T nm": 0.59, "1000 T nm": 22.0}, "PBEsol": {"100 T nm": 0.62, "1000 T nm": 23.0}, "LAK": {"100 T nm": 0.57, "1000 T nm": 22.0}, "HSE06": {"100 T nm": 0.68, "1000 T nm": 24.0}, "r²SCAN with spin–orbit coupling": {"100 T nm": 0.92, "1000 T nm": 27.0}}, "longitudinal_mean": {"r²SCAN": {"100 T nm": 0.18, "1000 T nm": 3.8}, "PBEsol": {"100 T nm": 0.22, "1000 T nm": 4.4}, "LAK": {"100 T nm": 0.18, "1000 T nm": 3.5}, "HSE06": {"100 T nm": 0.19, "1000 T nm": 4.1}, "r²SCAN with spin–orbit coupling": {"100 T nm": 0.14, "1000 T nm": 2.7}}, "in_r²SCAN_at_100_T_nm": {"field along x": {"current along x": 0.085, "current along y": 0.14, "current along z": 1.3}, "field along y": {"current along x": 0.14, "current along y": 0.085, "current along z": 1.3}, "field along z": {"current along x": 0.34, "current along y": 0.34, "current along z": 0.39}}}, "Fermi_surface": {"r²SCAN": {"rho_lambda_1e-16_ohm_m2": {"along a": 11.5, "along c": 36.4, "mean": 14.9}, "mean_speed_1e5_m_s": 4.78, "ballistic_conductance_1e15_S_m2": {"(001)": 0.234, "(100)": 0.575, "(110)": 0.574, "(101)": 0.554, "(111)": 0.56}}, "PBEsol": {"rho_lambda_1e-16_ohm_m2": {"along a": 11.3, "along c": 36.7, "mean": 14.7}, "mean_speed_1e5_m_s": 4.45, "ballistic_conductance_1e15_S_m2": {"(001)": 0.24, "(100)": 0.586, "(110)": 0.589, "(101)": 0.562, "(111)": 0.573}}, "LAK": {"rho_lambda_1e-16_ohm_m2": {"along a": 11.7, "along c": 37.2, "mean": 15.1}, "mean_speed_1e5_m_s": 4.87, "ballistic_conductance_1e15_S_m2": {"(001)": 0.229, "(100)": 0.568, "(110)": 0.566, "(101)": 0.549, "(111)": 0.553}}, "HSE06": {"rho_lambda_1e-16_ohm_m2": {"along a": 11.7, "along c": 38.5, "mean": 15.2}, "mean_speed_1e5_m_s": 5.5, "ballistic_conductance_1e15_S_m2": {"(001)": 0.223, "(100)": 0.568, "(110)": 0.561, "(101)": 0.546, "(111)": 0.548}}, "r²SCAN with spin–orbit coupling": {"rho_lambda_1e-16_ohm_m2": {"along a": 12.0, "along c": 65.7, "mean": 16.4}, "mean_speed_1e5_m_s": 4.74, "ballistic_conductance_1e15_S_m2": {"(001)": 0.165, "(100)": 0.549, "(110)": 0.543, "(101)": 0.517, "(111)": 0.523}}}, "at_0_K": {"Hall_coefficient_1e-10_m3_C": {"r²SCAN": {"equal_mean_free_paths": {"field along a": 3.56, "field along c": 0.604, "mean": 2.57}, "equal_relaxation_times": {"field along a": 6.33, "field along c": 0.033, "mean": 4.23}}}, "largest_change_of_a_component_with_finer_meshes_and_sheets_in_r²SCAN": {"equal_mean_free_paths": {"1e-10_m3_C": 0.006, "percent_of_the_largest_component": 0.2}, "equal_relaxation_times": {"1e-10_m3_C": 0.018, "percent_of_the_largest_component": 0.3}}}, "copper_calculated_likewise": {"Hall_coefficient_at_295_K_1e-10_m3_C": {"with_the_phonons'_scattering": {"r²SCAN": -0.399, "PBEsol": -0.389, "RPBE": -0.477}, "equal_mean_free_paths": {"r²SCAN": -0.357, "PBEsol": -0.358, "LAK": -0.35, "HSE06": -0.375}, "equal_relaxation_times": {"r²SCAN": -0.452, "PBEsol": -0.453, "LAK": -0.444, "HSE06": -0.472}}, "transverse_magnetoresistance_at_100_T_nm_percent": {"r²SCAN": 0.027, "PBEsol": 0.027, "LAK": 0.027, "HSE06": 0.028}}, "structure_in_r²SCAN": {"conventional_cell": {"lengths_A": [4.2022, 4.2022, 9.9728], "angles_deg": [90.0, 90.0, 90.0]}, "primitive_vectors_A": [[4.2022, 0.0, 0.0], [0.0, 4.2022, 0.0], [0.0, 0.0, 9.9728]], "fractional_sites": [["La", 0.5, 0.0, 0.2565], ["La", 0.0, 0.5, 0.7435], ["Ir", 0.0, 0.0, 0.0], ["Ir", 0.5, 0.5, 0.0], ["Ir", 0.5, 0.0, 0.6262], ["Ir", 0.0, 0.5, 0.3738], ["Si", 0.0, 0.0, 0.5], ["Si", 0.5, 0.5, 0.5], ["Si", 0.5, 0.0, 0.873], ["Si", 0.0, 0.5, 0.127]]}, "notes_on_the_results": {"doubts": ["In HSE06 the program warned of a possible lower state, with a gap or unpaired spins, though true metals can get that warning too. None was searched for.", "In r²SCAN its ρλ differs 3.2-fold between directions, so a polycrystal's Hall coefficient can lie far from this mean."]}, "run_times": ["r²SCAN relaxation of the crystal, with a search for lower electronic states, in our DFT code (10 atoms): 225 s on 32 vCPUs (Intel Xeon).", "r²SCAN Fermi sheets at 295 K, with their orbits in a magnetic field, in our DFT code (10 atoms): 86 s on 16 vCPUs (Intel Xeon).", "r²SCAN Fermi sheets at 0 K, with their orbits in a magnetic field, in our DFT code, 2 runs (10 atoms): 17 to 131 s each on 16 vCPUs (AMD EPYC, Intel Xeon).", "PBEsol Fermi sheets at 295 K, with their orbits in a magnetic field, in our DFT code (10 atoms): 45 s on 16 vCPUs (Intel Xeon).", "LAK Fermi sheets at 295 K, with their orbits in a magnetic field, in our DFT code (10 atoms): 167 s on 16 vCPUs (Intel Xeon).", "HSE06 Fermi sheets at 295 K, with their orbits in a magnetic field, in our DFT code (10 atoms): 306 s on 16 vCPUs (Intel Xeon).", "r²SCAN with spin–orbit coupling Fermi sheets at 295 K, with their orbits in a magnetic field, in our DFT code (10 atoms): 319 s on 16 vCPUs (Intel Xeon)."]}